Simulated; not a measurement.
{"formula": "Sc4Ni2RhCu", "space_group": "R-3m", "property": "optical response and colour of a metal", "method": {"name": "r²SCAN", "program": "dft", "known_error": "In our tests on 21 metals, its reflectance near 633 nm missed the measured one by 4 percentage points in the median, but by 19 to 28 in copper, TiN and AuAl₂, and in an earlier test by 38 in VN."}, "notes": ["The spectrum is that of independent particles, without local fields or spin–orbit coupling. The free electrons' damping isn't calculated, but taken as 0.1 eV. The transitions between bands are smeared by 0.1 eV, and their lifetimes, which would smooth peaks and dips, are left out.", "A reflectance is a flat surface's at normal incidence, and the colour is that of its mirror reflection in daylight. They and ε are means over polarisations. The film is free-standing and has that mean ε, and the sunlight is AM1.5G. The sphere is far smaller than the wavelength, and a value for a range is a mean over photon energy. The dip is the lowest clear local minimum from 390 to 750 nm, and its place is only rough.", "The lowest plasmon is taken as the first energy at which ε₁ rises through zero with an ε₂ under 2, or under 5 if that zero is sharp. The strongest peak of energy loss can lie far higher. Over 8 eV ε₁ often grazes zero, so the plasmon can be many eV wide, and another zero could have counted. Its energy hasn't been tested against measurement."], "structure": {"cell": {"a": 4.502, "c": 22.165}, "sites": [["Sc", "6c", 0, 0, 0.1244], ["Sc", "6c", 0, 0, 0.3749], ["Ni", "6c", 0, 0, 0.2513], ["Rh", "3a", 0, 0, 0], ["Cu", "3b", 0, 0, 0.5]], "relaxed_in": "r²SCAN", "starting_structure": "a calculated one from the Alexandria database"}, "values": {"unscreened_plasma_energy_of_free_electrons_eV": 5.02, "least_unscreened_plasma_energy_over_polarisations_eV": 4.97, "polarisation_of_plasmon_and_onset": "none, as they are those of the mean ε", "lowest_plasmon_eV": 13.09, "interband_onset_eV": null, "reflectance_percent": {"450 nm": 33, "550 nm": 39, "633 nm": 49, "650 nm": 52}, "permittivity_at_633_nm": {"ε1": -3.2, "ε2": 7.8}, "dip_in_reflectance": {"wavelength_nm": 410, "reflectance_percent": 32}, "interband_ε2": {"0.5 eV": 80, "0.75 eV": 37, "1 eV": 21, "1.25 eV": 14, "1.5 eV": 11, "2 eV": 7.4, "3 eV": 7.9, "5 eV": 9.5}, "plasmonic_quality_−ε1/ε2_at_633_nm": 0.41, "colour_CIELAB": {"L*": 69, "a*": 6, "b*": 8, "C*": 9}, "sunlight_absorbed_by_an_opaque_piece_percent": 40, "daylight_through_a_10_nm_film_percent": 47, "width_of_hyperbolic_range_eV": 0.0, "absorption_of_a_small_sphere_in_water_um2_per_um3": {"400 to 700 nm": 23, "700 to 1350 nm": 7.1}, "mean_interband_ε2_from_800_to_2500_nm": 28}, "ground_state": {"method": "r²SCAN", "program": "dft", "energy_above_hull_meV_per_atom": 6, "magnetic_order": "none"}, "notes_on_the_results": {"notes": ["The mean ε₁ first rises through zero at 2.23 eV, but with an ε₂ of 8.2 that is too damped to count as a plasmon. The lowest zero that is sharp, or has little loss, is the plasmon at 13.09 eV.", "Up to 8 eV, the mean ε₂ of the transitions between bands has a local peak of 14 at 3.8 eV. It is already over 1 at 0.3 eV, the lowest energy that is looked at, so no onset is given. A clear window, in which it stays under 1 just above the plasmon, is looked for only where the plasmon lies under 5 eV.", "Between 0.5 and 5 eV, a small sphere of it in water absorbs with its most prominent peak at 2.00 eV, where its cross-section for each volume is 27 μm² per μm³ and ε is −2.3 + 7.6i for the polarisation that absorbs most. By 5 eV that cross-section has risen further, to 55. The sphere's plasmon needs ε₁ near −3.5 and a small ε₂.", "From 4.04 eV to 4.13 eV, ε₁ is negative for one polarisation and positive for another. But to count as hyperbolic it has to be larger in size than ε₂ in both, and no such range is 0.05 eV wide. Within that stretch it comes nearest at 4.08 eV, where ε is 0.54 + 14i across c and −0.55 + 14i along c."]}, "run_times": {"this_property": ["r²SCAN single point with independent-particle optics (8 atoms, 500 k-points, 134 bands, k·p interpolation between the k-points): 84 s on 4 vCPUs (AMD EPYC)."]}}